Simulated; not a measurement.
{"formula": "NiAl", "space_group": "Pmmn", "property": "orbital make-up of the electronic states", "method": {"name": "r²SCAN, with Löwdin's projections of the states", "program": "our DFT code", "known_error": "In our tests on 61 crystals, our DFT code and VASP agreed within 0.05 eV on a centre and 1 point on a share nine times in ten, but another choice of orbitals often changes a share by 10 to 60% of itself, and typically moves a centre by 0.1 eV, or by 0.3 for an early metal's d and 0.7 for a metal's p."}, "notes": ["Our DFT code projects the states on free atoms' orbitals, made orthogonal by Löwdin's method, and our own script averages over energy, so counts and shares are approximate.", "A shell's centre is the mean energy of the middle 80% of its filled states, over all its element's atoms, and its marks are the means around their 10% and 90% points. Its count includes its share of the bonds, so a formally empty shell has one too.", "Energies are from the Fermi level, and states are counted down to −12 eV, or −17 for Al 3p. A shell may have gaps between its marks, so its centre is a mean and needn't be a level. Weight in a distant band can pull a mark far out, and the centre too.", "Densities of states are of both spins, and are converged to about 5%, except beside narrow peaks and in dips. Those at the Fermi level are averaged over about 0.1 eV, so beside a steep edge they take in its tail.", "The rest of the states lies in shells that aren't named, such as most elements' outer s, or in no orbital, as between the atoms. Most metals' empty p shells aren't projected on, so their neighbours' counts and shares take in part of that weight."], "values": {"filled_shells": {"Ni 3d": {"electrons_per_atom": 9.0, "centre_eV": -2.33, "lower_mark_eV": -4.0, "upper_mark_eV": -1.0}, "Al 3p": {"electrons_per_atom": 2.4, "centre_eV": -4.51, "lower_mark_eV": -8.5, "upper_mark_eV": -1.2}}, "states_at_the_fermi_level_per_eV_per_atom": 0.45, "mean_states_per_eV_per_atom_in_ranges_from_the_fermi_level": {"−1.5 to 0 eV": 0.68, "−0.3 to 0 eV": 0.51, "0 to 0.3 eV": 0.39, "0 to 1.5 eV": 0.25}, "shares_at_the_fermi_level_percent": {"Ni 3d": 58, "Al 3p": 29, "the rest": 13}, "states_at_the_fermi_level_per_eV_per_atom_of_its_element": {"Ni 3d": 0.52, "Al 3p": 0.27}}, "structure": {"origin_choice": 2, "cell": {"a": 2.857, "b": 12.336, "c": 4.047}, "sites": [["Ni", "2a", 0.25, 0.25, 0.0933], ["Ni", "4e", 0.25, 0.0865, 0.5962], ["Al", "2b", 0.25, 0.75, 0.4068], ["Al", "4e", 0.25, 0.5889, 0.9037]], "relaxed_in": "r²SCAN", "starting_structure": "a calculated one from the Alexandria database"}, "ground_state": {"method": "r²SCAN", "program": "our DFT code", "energy_above_hull_meV_per_atom": 69, "magnetic_order": "none"}, "notes_on_the_results": {"notes": ["Within 1.5 eV of the Fermi level the density of states, per eV and atom and averaged over about 0.1 eV, is highest (1.40) at −1.25 eV. Within 1.5 eV of the Fermi level it is lowest (0.15) at the upper end of that range.", "The remaining notes are on the crystal's structure and ground state.", "The crystal lies 69 meV per atom above another structure of this formula, a measured one (COD 9008802) in space group Pm-3m."]}, "run_times": {"this_property": ["Our DFT code, r²SCAN single point with density of states (12 atoms, 324 k-points, 2,208-point k-mesh for the density of states): 20 s on 16 vCPUs (AMD EPYC)."]}}